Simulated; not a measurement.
{"formula": "Ca3Al4Si2", "space_group": "C2/m", "property": "relaxed structure and formation energy", "method": {"name": "r²SCAN", "program": "dft", "known_error": "On alloys and other crystals with few anions or none in our tests, it missed measured formation enthalpies by 0.05 eV per atom and volumes by 1.5% on average. Its competing phases and elements may have used any of our builds. Put on one zero, their energies agreed within 0.13 meV per atom in nine of ten, but about one magnetic run in fifty ended in another state."}, "notes": ["A learned potential took the relaxation's first steps, and DFT finished it. No distortion of lower symmetry was looked for, except any that an order of spins or orbitals brings, so the crystal may be unstable against one.", "The hull is built from a list of measured and predicted phases of these elements, in the same method. Most of those were relaxed by a learned potential and then loosely by DFT, which in a few left the potential's cell as it was.", "The states at the Fermi level are averaged over about 0.1 eV.", "A label such as Ca1 counts that element's sites, in the structure's order.", "The formation energy is relative to fcc Ca, fcc Al and diamond Si."], "caution": "Some of these results are doubtful; see the notes after them.", "values": {"formation_energy_eV_per_atom": -0.377, "energy_above_hull_meV_per_atom": 41, "cohesive_energy_eV_per_atom": 3.7, "band_gap_eV": 0.0, "states_at_fermi_level_per_eV_per_atom": 0.31, "unenhanced_sommerfeld_coefficient_mJ_per_K2_per_mol_of_atoms": 0.73, "density_g_per_cm3": 2.25, "volume_Å3_per_atom": 23.29, "magnetic_order": "none", "dimensions_of_bonding": 3, "is_polar": false, "nearest_neighbours_Å": {"Al–Si": 2.44, "Ca–Al": 3.21}, "neighbours": {"Ca1": "8 Al (2 at 3.21, 2 at 3.25 and 4 at 3.40 Å) and 4 Si at 3.34 Å", "Ca2": "8 Al at 3.24 to 3.46 Å and 4 Si (1 at 3.24, 2 at 3.25 and 1 at 3.41 Å)", "Al1": "2 Si at 2.46 Å, 1 Al at 2.52 Å and 6 Ca at 3.21 to 3.40 Å", "Al2": "1 Si at 2.44 Å, 2 Al at 2.49 Å and 6 Ca at 3.24 to 3.46 Å", "Si": "3 Al (1 at 2.44 and 2 at 2.46 Å) and 6 Ca at 3.24 to 3.41 Å"}, "lowest_mixture_of_other_formulas": [{"formula": "CaAlSi", "space_group": "P-6m2", "share_of_atoms": 0.667, "formation_energy_eV_per_atom": -0.445, "structure_is_from": "the Materials Project"}, {"formula": "CaAl2", "space_group": "Fd-3m", "share_of_atoms": 0.333, "formation_energy_eV_per_atom": -0.363, "structure_is_from": "the Materials Project"}], "energy_above_that_mixture_meV_per_atom": 41}, "structure": {"cell": {"a": 11.571, "b": 4.256, "c": 8.617, "beta": 98.83}, "sites": [["Ca", "2a", 0, 0, 0], ["Ca", "4i", 0.3296, 0, 0.3388], ["Al", "4i", 0.0459, 0, 0.3766], ["Al", "4i", 0.2685, 0, 0.9327], ["Si", "4i", 0.3854, 0, 0.7194]], "relaxed_in": "r²SCAN", "before_relaxation": {"source": "a calculated one from the Alexandria database", "space_group": "C2/m", "cell": {"a": 11.456, "b": 4.277, "c": 8.611, "beta": 100.5}, "sites": [["Ca", "2a", 0, 0, 0], ["Ca", "4i", 0.3267, 0, 0.3438], ["Al", "4i", 0.0387, 0, 0.3702], ["Al", "4i", 0.2644, 0, 0.928], ["Si", "4i", 0.3871, 0, 0.7205]]}}, "notes_on_the_results": {"notes": ["Another structure of this formula, one from Alexandria in space group P-62m, lies 19 meV per atom below the crystal. That structure has a formation energy of −0.395 eV per atom and 21.0 Å³ per atom, and is listed with 9 atoms in its primitive cell. On its own mesh of k-points, that structure's gap is zero in r²SCAN.", "No moments survive from a start with parallel spins."]}, "run_times": {"relaxation_and_ground_state": ["The learned potential PET-MAD, first guess at the structure, which DFT may not use (9 atoms): 12 s on 4 vCPUs (AMD EPYC).", "r²SCAN single point, 2 runs (9 atoms): 13 s (162 k-points, light settings) and 22 s (48 k-points, spin-polarised) on 4 vCPUs (Intel Xeon).", "r²SCAN single point, 2 runs (9 atoms): 5 s (162 k-points, spin-polarised, light settings) and 13 s (480 k-points) on 16 vCPUs.", "r²SCAN relaxation (9 atoms, 200 k-points, 6 steps): 13 s on 16 vCPUs (Intel Xeon).", "r²SCAN single point with band energies (9 atoms, 243 k-points, bands at 347 k-points): 6 s on 16 vCPUs (AMD EPYC).", "Together these used 13 vCPU-minutes."]}}